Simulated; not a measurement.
{"formula": "YAlO3", "space_group": "P6_3/mmc", "property": "each d shell's own U and V, and the gap and moments with them", "method": {"name": "linear response for U and V in r²SCAN, starting from the crystal as relaxed in r²SCAN", "program": "dft", "settings": {"element": "Y"}, "run_in": "r²SCAN+U+V", "as_run": ["The DFT code calculated U and V by linear response in r²SCAN, without spin and with no atom moved, and repeated that until they were self-consistent."], "by_quantity": ["band gap: r²SCAN with its own U and V"], "in_general": "U, the repulsion within a d shell, and V, that with the ligands' p shells, come from their occupations' response to shifted levels, self-consistently in r²SCAN, on the ground state's structure and magnetic order. A U belongs to its functional and orbitals, here the 2+ ions'. Gaps missed measured ones by 0.4 eV on average in chlorides, bromides and chalcogenides, and 1 in oxides. MnF₂'s is over 3 eV too narrow. The DFT code calculates the states, their responses and each U and V. Our own scripts take means, gaps and orbitals' shares from its outputs, and the middle of any V that it gives only as a range.", "caveats": ["U and V are calculated, but the orbitals on which they act were chosen here partly for giving gaps nearer to some measured ones, perhaps including this crystal's.", "This hexagonal YAlO₃ follows an early report. A later study finds that compound to hold carbonate."]}, "notes": ["The DFT code calculated U and V by linear response in r²SCAN, without spin and with no atom moved, and repeated that until they were self-consistent."], "values": {"mean_U_by_linear_response_in_r²SCAN_in_eV": 2.77, "mean_V_to_the_ligands_by_linear_response_in_r²SCAN_in_eV": 0.64, "band_gap_by_r²SCAN+U+V_in_eV": 4.34, "band_gap_by_r²SCAN+U_with_its_own_U_and_no_V_in_eV": 4.33, "largest_moment_of_an_atom_by_r²SCAN+U+V_in_μB": 0}, "structure": {"cell": {"a": 3.456, "c": 11.365}, "sites": [["Y", "2a", 0, 0, 0], ["Al", "2c", "1/3", "2/3", 0.25], ["O", "2b", 0, 0, 0.25], ["O", "4f", "1/3", "2/3", 0.0916]], "relaxed_in": "r²SCAN", "starting_structure": "a calculated one from the Materials Project"}, "notes_on_the_results": {"notes": ["U: Y 2.77 eV. V: Y–O 0.79 eV at 2.25 Å and 0.17 eV at 2.84 Å.", "Raising the d levels of one Y atom drives electrons out of its shell at 0.152 per eV with the potential held, and at 0.110 once the other electrons have responded. U is roughly the difference of those two rates' reciprocals.", "Occupations of the natural d orbitals, out of 1: Y, 1.22 electrons, 0.18 × 2, 0.08 × 3 of each spin.", "Band gap: U and V give 4.34 eV, the same U alone gives 4.33 eV, and plain r²SCAN gives 4.37 eV.", "Within 0.3 eV of the k-mesh's band edges, the valence band is 95% O p and 3% Y d, and the conduction band almost wholly of other orbitals than Y d and O p. Here d is counted on the 2+ ions' orbitals, and the other orbitals are all the rest, such as s bands and the other cations' empty shells."]}, "run_times": {"this_calculation": ["r²SCAN+U+V self-consistent Hubbard parameters by DFPT with ground states and bands (10 atoms, 16 k-points, 9-point q-mesh): 89 s on 4 vCPUs (AMD EPYC)."]}}